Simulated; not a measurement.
{"series": "ZrO2 with 2 X on cation sites, in a cell of 32 formula units, as a (001) film at +2% strain", "what_changes": "the element X", "about": "These values are gathered from the members' own records, and the series may have further members that aren't given here. A pair of members is compared in the methods that have both. The methods disagree on it if two put it in opposite orders, each by more than any stated margin, and it's otherwise too close to tell if one is within that margin. Signs are counted likewise. A percentage is null where the mean size is within the margin. Agreement between methods doesn't show that they're right.", "quantities": [{"quantity": "the monoclinic (P2₁/c) phase's energy over that of the polar phase in the film's named orientation, in meV per formula unit", "methods_and_checks": ["DFT, from structures that the learned potential PET-MAD proposed. Each semilocal functional has its own relaxations, and any other method is a single point on those of r²SCAN+rVV10. A film is a bulk cell, strained from its own composition's stress-free polar phase. This phase takes its lowest orientation on that plane in r²SCAN+rVV10, while the polar one that it's set against isn't turned. The other methods mostly keep that orientation, which needn't be their lowest. The nearest checks against measurements follow, for r²SCAN+rVV10. The tetragonal phase's energy over the monoclinic's at 0 K, against the heats of that change in hot HfO2 and ZrO2: 28% too high on 2 values (mark 30%); the change is 98% off. This missed our marks. Whether the dopants with which one lab found a high remanent polarisation (Y, La, Sr, Ba, Nd, Sm and Er) favour polar over monoclinic HfO2, at 6.25%, more than those with a low one (Al, Ga, In, Mg, Co and Ni): 42 of 42 pairs go the right way. This met our marks. The order within either group wasn't tested. Which way HfO2's phases move with more Y, Sr, Ba, Mg or Ce, against experiment: 5 of 6 go the right way. This met our marks. The wrong one is Mg's."], "members": [{"member": "Si", "note": "No value, as the polar phase distorted past our own limits for counting it as that phase, or changed its variant."}, {"member": "Ge", "note": "The polar phase isn't kept in r²SCAN.", "r²SCAN+rVV10": -55.3, "PBEsol": -71.7, "LDA": -63.5, "HSE06": -81.6}, {"member": "Ce", "r²SCAN+rVV10": -51.5, "r²SCAN": -68.2, "PBEsol": -70.5, "LDA": -57.8, "HSE06": -88.7}, {"member": "Ti", "r²SCAN+rVV10": -62.1, "r²SCAN": -77.0, "PBEsol": -80.7, "LDA": -71.8, "HSE06": -91.8}, {"member": "Sn", "r²SCAN+rVV10": -58.0, "r²SCAN": -73.3, "PBEsol": -75.3, "LDA": -65.2, "HSE06": -88.9}], "agreement": {"margin": 2.0, "all methods": {"on_each_member's_sign": {"agree": 4, "disagree": 0}, "on_each_pair's_order": {"agree": 3, "disagree": 1, "too_close_to_tell": 2}}, "PBEsol against r²SCAN+rVV10": {"on_each_member's_sign": {"agree": 4, "disagree": 0}, "on_each_pair's_order": {"agree": 5, "disagree": 0, "too_close_to_tell": 1}, "mean_difference": -17.8, "mean_absolute_difference_as_percent_of_the_mean_size": 31.4, "mean_absolute_difference_in_changes_between_members_as_percent_of_their_mean_size": 26.4}, "LDA against r²SCAN+rVV10": {"on_each_member's_sign": {"agree": 4, "disagree": 0}, "on_each_pair's_order": {"agree": 5, "disagree": 0, "too_close_to_tell": 1}, "mean_difference": -7.85, "mean_absolute_difference_as_percent_of_the_mean_size": 13.8, "mean_absolute_difference_in_changes_between_members_as_percent_of_their_mean_size": 32.5}, "HSE06 against r²SCAN+rVV10": {"on_each_member's_sign": {"agree": 4, "disagree": 0}, "on_each_pair's_order": {"agree": 4, "disagree": 1, "too_close_to_tell": 1}, "mean_difference": -31.0, "mean_absolute_difference_as_percent_of_the_mean_size": 54.7, "mean_absolute_difference_in_changes_between_members_as_percent_of_their_mean_size": 98.3}, "r²SCAN against r²SCAN+rVV10": {"on_each_member's_sign": {"agree": 3, "disagree": 0}, "on_each_pair's_order": {"agree": 3, "disagree": 0}, "mean_difference": -15.6, "mean_absolute_difference_as_percent_of_the_mean_size": 27.3, "mean_absolute_difference_in_changes_between_members_as_percent_of_their_mean_size": 17.0}}}, {"quantity": "the tetragonal (P4₂/nmc) phase's energy over that of the polar phase in the film's named orientation, in meV per formula unit", "methods_and_checks": ["DFT, from structures that the learned potential PET-MAD proposed. Each semilocal functional has its own relaxations, and any other method is a single point on those of r²SCAN+rVV10. A film is a bulk cell, strained from its own composition's stress-free polar phase. This phase takes its lowest orientation on that plane in r²SCAN+rVV10, while the polar one that it's set against isn't turned. The other methods mostly keep that orientation, which needn't be their lowest. The nearest checks against measurements follow, for r²SCAN+rVV10. The tetragonal phase's energy over the monoclinic's at 0 K, against the heats of that change in hot HfO2 and ZrO2: 28% too high on 2 values (mark 30%); the change is 98% off. This missed our marks. Whether the dopants with which one lab found a high remanent polarisation (Y, La, Sr, Ba, Nd, Sm and Er) favour polar over monoclinic HfO2, at 6.25%, more than those with a low one (Al, Ga, In, Mg, Co and Ni): 42 of 42 pairs go the right way. This met our marks. The order within either group wasn't tested. Which way HfO2's phases move with more Y, Sr, Ba, Mg or Ce, against experiment: 5 of 6 go the right way. This met our marks. The wrong one is Mg's."], "members": [{"member": "Si", "note": "No value, as the polar phase distorted past our own limits for counting it as that phase, or changed its variant."}, {"member": "Ge", "note": "The polar phase isn't kept in r²SCAN. Its own record lists a doubt. The cell that is listed as tetragonal is so only on average. It has distorted with the cell's own period, and only 7% of the Hf and Zr that could have eight bonds keep them. An undistorted tetragonal phase would lie higher.", "r²SCAN+rVV10": -15.2, "PBEsol": -17.2, "LDA": -15.0, "HSE06": -22.8}, {"member": "Ce", "note": "Its own record lists a doubt. The cell that is listed as tetragonal is so only on average. It has distorted with the cell's own period, and only 0% of the Hf and Zr that could have eight bonds keep them. An undistorted tetragonal phase would lie higher.", "r²SCAN+rVV10": -7.5, "r²SCAN": -22.5, "PBEsol": -27.0, "LDA": -12.3, "HSE06": -39.2}, {"member": "Ti", "note": "No value, as the tetragonal phase relaxed to a structure nearer to the monoclinic phase."}, {"member": "Sn", "note": "No value, as the tetragonal phase relaxed to a structure nearer to the polar phase."}], "agreement": {"margin": 2.0, "all methods": {"on_each_member's_sign": {"agree": 2, "disagree": 0}, "on_each_pair's_order": {"agree": 0, "disagree": 1}}, "PBEsol against r²SCAN+rVV10": {"on_each_member's_sign": {"agree": 2, "disagree": 0}, "on_each_pair's_order": {"agree": 0, "disagree": 1}, "mean_difference": -10.8, "mean_absolute_difference_as_percent_of_the_mean_size": 94.7, "mean_absolute_difference_in_changes_between_members_as_percent_of_their_mean_size": 227.3}, "LDA against r²SCAN+rVV10": {"on_each_member's_sign": {"agree": 2, "disagree": 0}, "on_each_pair's_order": {"agree": 1, "disagree": 0}, "mean_difference": -2.3, "mean_absolute_difference_as_percent_of_the_mean_size": 22.0, "mean_absolute_difference_in_changes_between_members_as_percent_of_their_mean_size": 64.9}, "HSE06 against r²SCAN+rVV10": {"on_each_member's_sign": {"agree": 2, "disagree": 0}, "on_each_pair's_order": {"agree": 0, "disagree": 1}, "mean_difference": -19.7, "mean_absolute_difference_as_percent_of_the_mean_size": 173.1, "mean_absolute_difference_in_changes_between_members_as_percent_of_their_mean_size": 313.0}}}, {"quantity": "the best-oriented polar phase's energy over that of the polar phase in the film's named orientation, in meV per formula unit", "methods_and_checks": ["DFT, from structures that the learned potential PET-MAD proposed. Each semilocal functional has its own relaxations, and any other method is a single point on those of r²SCAN+rVV10. A film is a bulk cell, strained from its own composition's stress-free polar phase. This phase takes its lowest orientation on that plane in r²SCAN+rVV10, while the polar one that it's set against isn't turned. The other methods mostly keep that orientation, which needn't be their lowest. The nearest checks against measurements follow, for r²SCAN+rVV10. The tetragonal phase's energy over the monoclinic's at 0 K, against the heats of that change in hot HfO2 and ZrO2: 28% too high on 2 values (mark 30%); the change is 98% off. This missed our marks. Whether the dopants with which one lab found a high remanent polarisation (Y, La, Sr, Ba, Nd, Sm and Er) favour polar over monoclinic HfO2, at 6.25%, more than those with a low one (Al, Ga, In, Mg, Co and Ni): 42 of 42 pairs go the right way. This met our marks. The order within either group wasn't tested. Which way HfO2's phases move with more Y, Sr, Ba, Mg or Ce, against experiment: 5 of 6 go the right way. This met our marks. The wrong one is Mg's."], "members": [{"member": "Si", "note": "No value, as the polar phase distorted past our own limits for counting it as that phase, or changed its variant."}, {"member": "Ge", "note": "The polar phase isn't kept in r²SCAN.", "r²SCAN+rVV10": -11.0, "PBEsol": -9.8, "LDA": -9.5, "HSE06": -12.7}, {"member": "Ce", "r²SCAN+rVV10": -11.2, "r²SCAN": -11.3, "PBEsol": -10.2, "LDA": -9.6, "HSE06": -12.4}, {"member": "Ti", "r²SCAN+rVV10": -11.0, "r²SCAN": -11.2, "PBEsol": -10.0, "LDA": -9.9, "HSE06": -11.9}, {"member": "Sn", "r²SCAN+rVV10": -12.0, "r²SCAN": -12.3, "PBEsol": -11.0, "LDA": -10.7, "HSE06": -13.1}], "agreement": {"margin": 2.0, "all methods": {"on_each_member's_sign": {"agree": 4, "disagree": 0}, "on_each_pair's_order": {"agree": 0, "disagree": 0, "too_close_to_tell": 6}}, "PBEsol against r²SCAN+rVV10": {"on_each_member's_sign": {"agree": 4, "disagree": 0}, "on_each_pair's_order": {"agree": 0, "disagree": 0, "too_close_to_tell": 6}, "mean_difference": 1.05, "mean_absolute_difference_as_percent_of_the_mean_size": 9.3, "mean_absolute_difference_in_changes_between_members_as_percent_of_their_mean_size": null}, "LDA against r²SCAN+rVV10": {"on_each_member's_sign": {"agree": 4, "disagree": 0}, "on_each_pair's_order": {"agree": 0, "disagree": 0, "too_close_to_tell": 6}, "mean_difference": 1.38, "mean_absolute_difference_as_percent_of_the_mean_size": 12.2, "mean_absolute_difference_in_changes_between_members_as_percent_of_their_mean_size": null}, "HSE06 against r²SCAN+rVV10": {"on_each_member's_sign": {"agree": 4, "disagree": 0}, "on_each_pair's_order": {"agree": 0, "disagree": 0, "too_close_to_tell": 6}, "mean_difference": -1.23, "mean_absolute_difference_as_percent_of_the_mean_size": 10.8, "mean_absolute_difference_in_changes_between_members_as_percent_of_their_mean_size": null}, "r²SCAN against r²SCAN+rVV10": {"on_each_member's_sign": {"agree": 3, "disagree": 0}, "on_each_pair's_order": {"agree": 0, "disagree": 0, "too_close_to_tell": 3}, "mean_difference": -0.2, "mean_absolute_difference_as_percent_of_the_mean_size": 1.8, "mean_absolute_difference_in_changes_between_members_as_percent_of_their_mean_size": null}}}, {"quantity": "the polar phase's gap, in eV", "methods_and_checks": ["DFT, from structures that the learned potential PET-MAD proposed. Each semilocal functional has its own relaxations, and any other method is a single point on those of r²SCAN+rVV10. A film is a bulk cell, strained from its own composition's stress-free polar phase. The gap counts a defect's level. The nearest checks against measurements follow. The HSE06 gap, against a film of Hf0.5Zr0.5O2: 6% too high on 1 value (mark 10%). This met our marks."], "members": [{"member": "Si", "note": "No value, as the polar phase distorted past our own limits for counting it as that phase, or changed its variant."}, {"member": "Ge", "note": "The polar phase isn't kept in r²SCAN.", "r²SCAN+rVV10": 4.37, "PBEsol": 3.74, "LDA": 3.75, "HSE06": 5.5}, {"member": "Ce", "r²SCAN+rVV10": 2.27, "r²SCAN": 2.24, "PBEsol": 2.01, "LDA": 2.06, "HSE06": 3.85}, {"member": "Ti", "r²SCAN+rVV10": 3.5, "r²SCAN": 3.55, "PBEsol": 3.09, "LDA": 3.06, "HSE06": 4.76}, {"member": "Sn", "r²SCAN+rVV10": 4.23, "r²SCAN": 4.28, "PBEsol": 3.56, "LDA": 3.56, "HSE06": 5.32}], "agreement": {"margin": 0.03, "all methods": {"on_each_member's_sign": {"agree": 4, "disagree": 0}, "on_each_pair's_order": {"agree": 6, "disagree": 0}}, "PBEsol against r²SCAN+rVV10": {"on_each_member's_sign": {"agree": 4, "disagree": 0}, "on_each_pair's_order": {"agree": 6, "disagree": 0}, "mean_difference": -0.493, "mean_absolute_difference_as_percent_of_the_mean_size": 13.7, "mean_absolute_difference_in_changes_between_members_as_percent_of_their_mean_size": 20.6}, "LDA against r²SCAN+rVV10": {"on_each_member's_sign": {"agree": 4, "disagree": 0}, "on_each_pair's_order": {"agree": 6, "disagree": 0}, "mean_difference": -0.485, "mean_absolute_difference_as_percent_of_the_mean_size": 13.5, "mean_absolute_difference_in_changes_between_members_as_percent_of_their_mean_size": 22.2}, "HSE06 against r²SCAN+rVV10": {"on_each_member's_sign": {"agree": 4, "disagree": 0}, "on_each_pair's_order": {"agree": 6, "disagree": 0}, "mean_difference": 1.26, "mean_absolute_difference_as_percent_of_the_mean_size": 35.2, "mean_absolute_difference_in_changes_between_members_as_percent_of_their_mean_size": 22.8}, "r²SCAN against r²SCAN+rVV10": {"on_each_member's_sign": {"agree": 3, "disagree": 0}, "on_each_pair's_order": {"agree": 3, "disagree": 0}, "mean_difference": 0.0233, "mean_absolute_difference_as_percent_of_the_mean_size": 1.3, "mean_absolute_difference_in_changes_between_members_as_percent_of_their_mean_size": 4.1}}}, {"quantity": "the barrier to uniform reversal by the tetragonal structure, in meV per formula unit", "methods_and_checks": ["DFT, from structures that the learned potential PET-MAD proposed. Each semilocal functional has its own relaxations, and any other method is a single point on those of r²SCAN+rVV10. A film is a bulk cell, strained from its own composition's stress-free polar phase. A barrier is its top over the starting state, so it leaves out the larger climb from any lower structure on the way. Barriers have no measured values. The nearest checks against measurements follow, for r²SCAN+rVV10. The steepest slope of a uniform reversal's energy against its polarisation, on the route where it's least, against the coercive fields along c of (111) HfO2 films with Ce, Y or Zr: 7.7 times as large on 5 values (mark 50%). This missed our marks. Films switch by nuclei and moving walls."], "members": [{"member": "Si", "note": "No value, as the polar phase distorted past our own limits for counting it as that phase, or changed its variant."}, {"member": "Ge", "note": "The polar phase isn't kept in r²SCAN. Its own record lists a doubt. In r²SCAN+rVV10 the band by the tetragonal structure passes through a structure 48 meV per formula unit below both polar states. The barrier that is given counts from the start, and the climb out of that structure is larger. On the route by the tetragonal structure none of HSE06's inner points lies above the end, so it's given no barrier.", "r²SCAN+rVV10": 12.0, "PBEsol": 10.9, "LDA": 15.4}, {"member": "Ce", "note": "Its own record lists a doubt. In r²SCAN the band by the tetragonal structure falls into another phase, and has its top between two forms of that, so its top (21.2 meV per formula unit) isn't counted as this route's barrier. In LDA the band by the tetragonal structure settled on another way than in r²SCAN+rVV10, so its top (35.7 meV per formula unit) isn't counted as this route's barrier.", "r²SCAN+rVV10": 33.5, "PBEsol": 34.8, "HSE06": 33.8}, {"member": "Ti", "note": "No value, for a reason that its own record gives."}, {"member": "Sn", "note": "Its own record lists a doubt. In r²SCAN the band by the tetragonal structure falls into another phase, and has its top between two forms of that, so its top (31.8 meV per formula unit) isn't counted as this route's barrier. In PBEsol the band by the tetragonal structure falls into another phase, and has its top between two forms of that, so its top (31.4 meV per formula unit) isn't counted as this route's barrier. In r²SCAN+rVV10 the band by the tetragonal structure turns sharply at its highest image, which thus wasn't climbing when the band ended. So that barrier is only that image's height, and may be no saddle's.", "r²SCAN+rVV10": 37.4, "LDA": 39.4, "HSE06": 38.4}], "agreement": {"margin": 2.0, "all methods": {"on_each_member's_sign": {"agree": 3, "disagree": 0}, "on_each_pair's_order": {"agree": 3, "disagree": 0}}, "PBEsol against r²SCAN+rVV10": {"on_each_member's_sign": {"agree": 2, "disagree": 0}, "on_each_pair's_order": {"agree": 1, "disagree": 0}, "mean_difference": 0.1, "mean_absolute_difference_as_percent_of_the_mean_size": 5.3, "mean_absolute_difference_in_changes_between_members_as_percent_of_their_mean_size": 11.2}, "LDA against r²SCAN+rVV10": {"on_each_member's_sign": {"agree": 2, "disagree": 0}, "on_each_pair's_order": {"agree": 1, "disagree": 0}, "mean_difference": 2.7, "mean_absolute_difference_as_percent_of_the_mean_size": 10.9, "mean_absolute_difference_in_changes_between_members_as_percent_of_their_mean_size": 5.5}, "HSE06 against r²SCAN+rVV10": {"on_each_member's_sign": {"agree": 2, "disagree": 0}, "on_each_pair's_order": {"agree": 1, "disagree": 0}, "mean_difference": 0.65, "mean_absolute_difference_as_percent_of_the_mean_size": 1.8, "mean_absolute_difference_in_changes_between_members_as_percent_of_their_mean_size": 17.9}}}, {"quantity": "the barrier to uniform reversal across the cation planes, in meV per formula unit", "methods_and_checks": ["DFT, from structures that the learned potential PET-MAD proposed. Each semilocal functional has its own relaxations, and any other method is a single point on those of r²SCAN+rVV10. A film is a bulk cell, strained from its own composition's stress-free polar phase. A barrier is its top over the starting state, so it leaves out the larger climb from any lower structure on the way. Barriers have no measured values. The nearest checks against measurements follow, for r²SCAN+rVV10. The steepest slope of a uniform reversal's energy against its polarisation, on the route where it's least, against the coercive fields along c of (111) HfO2 films with Ce, Y or Zr: 7.7 times as large on 5 values (mark 50%). This missed our marks. Films switch by nuclei and moving walls."], "members": [{"member": "Si", "note": "No value, as the polar phase distorted past our own limits for counting it as that phase, or changed its variant."}, {"member": "Ge", "note": "The polar phase isn't kept in r²SCAN.", "r²SCAN+rVV10": 186.6, "PBEsol": 179.4, "LDA": 157.5, "HSE06": 240.5}, {"member": "Ce", "r²SCAN+rVV10": 137.6, "r²SCAN": 157.5, "PBEsol": 140.9, "LDA": 127.7, "HSE06": 181.2}, {"member": "Ti", "r²SCAN+rVV10": 140.1, "r²SCAN": 164.3, "PBEsol": 140.6, "LDA": 123.0, "HSE06": 187.7}, {"member": "Sn", "r²SCAN+rVV10": 145.1, "r²SCAN": 168.9, "PBEsol": 146.7, "LDA": 130.5, "HSE06": 192.9}], "agreement": {"margin": 2.0, "all methods": {"on_each_member's_sign": {"agree": 4, "disagree": 0}, "on_each_pair's_order": {"agree": 5, "disagree": 1}}, "PBEsol against r²SCAN+rVV10": {"on_each_member's_sign": {"agree": 4, "disagree": 0}, "on_each_pair's_order": {"agree": 5, "disagree": 0, "too_close_to_tell": 1}, "mean_difference": -0.45, "mean_absolute_difference_as_percent_of_the_mean_size": 2.1, "mean_absolute_difference_in_changes_between_members_as_percent_of_their_mean_size": 21.4}, "LDA against r²SCAN+rVV10": {"on_each_member's_sign": {"agree": 4, "disagree": 0}, "on_each_pair's_order": {"agree": 5, "disagree": 1}, "mean_difference": -17.7, "mean_absolute_difference_as_percent_of_the_mean_size": 11.6, "mean_absolute_difference_in_changes_between_members_as_percent_of_their_mean_size": 39.5}, "HSE06 against r²SCAN+rVV10": {"on_each_member's_sign": {"agree": 4, "disagree": 0}, "on_each_pair's_order": {"agree": 6, "disagree": 0}, "mean_difference": 48.2, "mean_absolute_difference_as_percent_of_the_mean_size": 31.7, "mean_absolute_difference_in_changes_between_members_as_percent_of_their_mean_size": 20.5}, "r²SCAN against r²SCAN+rVV10": {"on_each_member's_sign": {"agree": 3, "disagree": 0}, "on_each_pair's_order": {"agree": 3, "disagree": 0}, "mean_difference": 22.6, "mean_absolute_difference_as_percent_of_the_mean_size": 16.1, "mean_absolute_difference_in_changes_between_members_as_percent_of_their_mean_size": 57.3}}}, {"quantity": "the barrier on the lowest free path found, in meV per formula unit", "methods_and_checks": ["DFT, from structures that the learned potential PET-MAD proposed. Each semilocal functional has its own relaxations, and any other method is a single point on those of r²SCAN+rVV10. A film is a bulk cell, strained from its own composition's stress-free polar phase. A barrier is its top over the starting state, so it leaves out the larger climb from any lower structure on the way. On a free path the rows of atoms needn't reverse in step, so its barrier depends on the cell's size. The main method is r²SCAN+rVV10. The other methods have only the saddle that is highest in the main one. Barriers have no measured values. The nearest checks against measurements follow, for r²SCAN+rVV10. The steepest slope of a uniform reversal's energy against its polarisation, on the route where it's least, against the coercive fields along c of (111) HfO2 films with Ce, Y or Zr: 7.7 times as large on 5 values (mark 50%). This missed our marks. Films switch by nuclei and moving walls."], "members": [{"member": "Si", "note": "No value, as the polar phase distorted past our own limits for counting it as that phase, or changed its variant."}, {"member": "Ge", "note": "The polar phase isn't kept in r²SCAN. Its rows are in step at its top. Its own record lists a doubt. In PET-MAD the free path passes through a structure 63 meV per formula unit below both polar states. The barrier that is given counts from the start, and the climb out of that structure is larger. The structure found as the free path's top lies no higher than an end of its path in HSE06 (-1.6 meV per formula unit), so it's no top there, and isn't given as a barrier.", "r²SCAN+rVV10": 0.8, "PBEsol": 0.4, "LDA": 1.9}, {"member": "Ce", "note": "Its own record lists a doubt. In PET-MAD the free path passes through a structure 50 meV per formula unit below both polar states. The barrier that is given counts from the start, and the climb out of that structure is larger. On the free path HSE06 has only a point at the r²SCAN+rVV10 top, and is much lower there. Its own top may lie elsewhere on that path and be higher.", "r²SCAN+rVV10": 16.4, "r²SCAN": 9.6, "PBEsol": 14.4, "LDA": 22.9, "HSE06": 3.7}, {"member": "Ti", "note": "Its rows are in step at its top. Its own record lists a doubt. In PET-MAD the free path passes through a structure 65 meV per formula unit below both polar states. The barrier that is given counts from the start, and the climb out of that structure is larger. The structure found as the free path's top lies no higher than an end of its path in HSE06 (-2.8 meV per formula unit), so it's no top there, and isn't given as a barrier.", "r²SCAN+rVV10": 4.6, "r²SCAN": 1.0, "PBEsol": 3.8, "LDA": 8.6}, {"member": "Sn", "note": "Its rows are in step at its top. Its own record lists a doubt. In PET-MAD the free path passes through a structure 60 meV per formula unit below both polar states. The barrier that is given counts from the start, and the climb out of that structure is larger. On the free path HSE06 has only a point at the r²SCAN+rVV10 top, and is much lower there. Its own top may lie elsewhere on that path and be higher.", "r²SCAN+rVV10": 11.6, "r²SCAN": 6.2, "PBEsol": 10.1, "LDA": 17.0, "HSE06": 2.2}], "agreement": {"margin": 2.0, "all methods": {"on_each_member's_sign": {"agree": 2, "disagree": 0, "too_close_to_tell": 2}, "on_each_pair's_order": {"agree": 5, "disagree": 0, "too_close_to_tell": 1}}, "PBEsol against r²SCAN+rVV10": {"on_each_member's_sign": {"agree": 3, "disagree": 0, "too_close_to_tell": 1}, "on_each_pair's_order": {"agree": 6, "disagree": 0}, "mean_difference": -1.17, "mean_absolute_difference_as_percent_of_the_mean_size": 14.1, "mean_absolute_difference_in_changes_between_members_as_percent_of_their_mean_size": 10.2}, "LDA against r²SCAN+rVV10": {"on_each_member's_sign": {"agree": 3, "disagree": 0, "too_close_to_tell": 1}, "on_each_pair's_order": {"agree": 6, "disagree": 0}, "mean_difference": 4.25, "mean_absolute_difference_as_percent_of_the_mean_size": 50.9, "mean_absolute_difference_in_changes_between_members_as_percent_of_their_mean_size": 32.7}, "r²SCAN against r²SCAN+rVV10": {"on_each_member's_sign": {"agree": 2, "disagree": 0, "too_close_to_tell": 1}, "on_each_pair's_order": {"agree": 3, "disagree": 0}, "mean_difference": -5.27, "mean_absolute_difference_as_percent_of_the_mean_size": 48.5, "mean_absolute_difference_in_changes_between_members_as_percent_of_their_mean_size": 27.1}, "HSE06 against r²SCAN+rVV10": {"on_each_member's_sign": {"agree": 2, "disagree": 0}, "on_each_pair's_order": {"agree": 0, "disagree": 0, "too_close_to_tell": 1}, "mean_difference": -11.0, "mean_absolute_difference_as_percent_of_the_mean_size": 78.9, "mean_absolute_difference_in_changes_between_members_as_percent_of_their_mean_size": 68.8}}}, {"quantity": "the polarisation that reverses by the tetragonal structure, in μC/cm²", "methods_and_checks": ["DFT, from structures that the learned potential PET-MAD proposed. Each semilocal functional has its own relaxations, and any other method is a single point on those of r²SCAN+rVV10. A film is a bulk cell, strained from its own composition's stress-free polar phase. The nearest checks against measurements follow, for r²SCAN+rVV10. The polarisation by the tetragonal route, against spontaneous ones inferred from Y-doped HfO2 films: 12% off on 3 values (mark 20%). This met our marks. That polarisation, against √3 times the remanent one of (111) HfO2 films with Ce, Y or Zr: 2.1 times as large on 5 values (mark 20%); the changes are 46% off; 2 of 2 go the right way. This missed our marks. A remanent value counts only the part of a film that is polar and switches."], "members": [{"member": "Si", "note": "No value, as the polar phase distorted past our own limits for counting it as that phase, or changed its variant."}, {"member": "Ge", "note": "The polar phase isn't kept in r²SCAN.", "r²SCAN+rVV10": 34.8, "PBEsol": 36.6, "LDA": 40.6}, {"member": "Ce", "r²SCAN+rVV10": 43.0, "r²SCAN": 40.0, "PBEsol": 43.9, "LDA": 47.5}, {"member": "Ti", "r²SCAN+rVV10": 41.7, "r²SCAN": 37.8, "PBEsol": 43.2, "LDA": 47.9}, {"member": "Sn", "r²SCAN+rVV10": 41.5, "r²SCAN": 37.7, "PBEsol": 42.9, "LDA": 47.2}], "agreement": {"margin": 0.3, "all methods": {"on_each_member's_sign": {"agree": 4, "disagree": 0}, "on_each_pair's_order": {"agree": 3, "disagree": 1, "too_close_to_tell": 2}}, "PBEsol against r²SCAN+rVV10": {"on_each_member's_sign": {"agree": 4, "disagree": 0}, "on_each_pair's_order": {"agree": 5, "disagree": 0, "too_close_to_tell": 1}, "mean_difference": 1.4, "mean_absolute_difference_as_percent_of_the_mean_size": 3.5, "mean_absolute_difference_in_changes_between_members_as_percent_of_their_mean_size": 11.3}, "LDA against r²SCAN+rVV10": {"on_each_member's_sign": {"agree": 4, "disagree": 0}, "on_each_pair's_order": {"agree": 3, "disagree": 1, "too_close_to_tell": 2}, "mean_difference": 5.55, "mean_absolute_difference_as_percent_of_the_mean_size": 13.8, "mean_absolute_difference_in_changes_between_members_as_percent_of_their_mean_size": 21.0}, "r²SCAN against r²SCAN+rVV10": {"on_each_member's_sign": {"agree": 3, "disagree": 0}, "on_each_pair's_order": {"agree": 2, "disagree": 0, "too_close_to_tell": 1}, "mean_difference": -3.57, "mean_absolute_difference_as_percent_of_the_mean_size": 8.5, "mean_absolute_difference_in_changes_between_members_as_percent_of_their_mean_size": 60.0}}}, {"quantity": "the polarisation that reverses across the cation planes, in μC/cm²", "methods_and_checks": ["DFT, from structures that the learned potential PET-MAD proposed. Each semilocal functional has its own relaxations, and any other method is a single point on those of r²SCAN+rVV10. A film is a bulk cell, strained from its own composition's stress-free polar phase. The nearest checks against measurements follow, for r²SCAN+rVV10. The polarisation by the tetragonal route, against spontaneous ones inferred from Y-doped HfO2 films: 12% off on 3 values (mark 20%). This met our marks. That polarisation, against √3 times the remanent one of (111) HfO2 films with Ce, Y or Zr: 2.1 times as large on 5 values (mark 20%); the changes are 46% off; 2 of 2 go the right way. This missed our marks. A remanent value counts only the part of a film that is polar and switches."], "members": [{"member": "Si", "note": "No value, as the polar phase distorted past our own limits for counting it as that phase, or changed its variant."}, {"member": "Ge", "note": "The polar phase isn't kept in r²SCAN.", "r²SCAN+rVV10": 80.9, "PBEsol": 79.8, "LDA": 77.8}, {"member": "Ce", "r²SCAN+rVV10": 71.6, "r²SCAN": 74.0, "PBEsol": 71.3, "LDA": 69.4}, {"member": "Ti", "r²SCAN+rVV10": 74.8, "r²SCAN": 78.0, "PBEsol": 73.9, "LDA": 71.1}, {"member": "Sn", "r²SCAN+rVV10": 74.1, "r²SCAN": 77.1, "PBEsol": 73.3, "LDA": 70.8}], "agreement": {"margin": 0.3, "all methods": {"on_each_member's_sign": {"agree": 4, "disagree": 0}, "on_each_pair's_order": {"agree": 5, "disagree": 0, "too_close_to_tell": 1}}, "PBEsol against r²SCAN+rVV10": {"on_each_member's_sign": {"agree": 4, "disagree": 0}, "on_each_pair's_order": {"agree": 6, "disagree": 0}, "mean_difference": -0.775, "mean_absolute_difference_as_percent_of_the_mean_size": 1.0, "mean_absolute_difference_in_changes_between_members_as_percent_of_their_mean_size": 8.7}, "LDA against r²SCAN+rVV10": {"on_each_member's_sign": {"agree": 4, "disagree": 0}, "on_each_pair's_order": {"agree": 5, "disagree": 0, "too_close_to_tell": 1}, "mean_difference": -3.07, "mean_absolute_difference_as_percent_of_the_mean_size": 4.1, "mean_absolute_difference_in_changes_between_members_as_percent_of_their_mean_size": 16.4}, "r²SCAN against r²SCAN+rVV10": {"on_each_member's_sign": {"agree": 3, "disagree": 0}, "on_each_pair's_order": {"agree": 3, "disagree": 0}, "mean_difference": 2.87, "mean_absolute_difference_as_percent_of_the_mean_size": 3.9, "mean_absolute_difference_in_changes_between_members_as_percent_of_their_mean_size": 25.0}}}]}